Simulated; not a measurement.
{"formula": "Sc8Cu2In", "space_group": "C2/m", "property": "relaxed structure and formation energy", "method": {"name": "r²SCAN", "program": "dft", "known_error": "On alloys and other crystals with few anions or none in our tests, it missed measured formation enthalpies by 0.05 eV per atom and volumes by 1.5% on average. Its competing phases and elements may have used any of our builds. Put on one zero, their energies agreed within 0.13 meV per atom in nine of ten, but about one magnetic run in fifty ended in another state."}, "notes": ["DFT took every step of the relaxation. No distortion of lower symmetry was looked for, except any that an order of spins or orbitals brings, so the crystal may be unstable against one.", "The hull is built from a list of measured and predicted phases of these elements, in the same method. Most of those were relaxed by a learned potential and then loosely by DFT, which in a few left the potential's cell as it was.", "In our tests the cohesive energies of 22 transition metals missed by 0.4 eV per atom on average, and a compound carries its elements' errors in proportion.", "The states at the Fermi level are averaged over about 0.1 eV.", "A label such as Sc1 counts that element's sites, in the structure's order.", "The formation energy is relative to hcp Sc (ferromagnetic in r²SCAN, unlike the real metal; the moments lower that metal by about 40 meV per Sc atom), fcc Cu and tetragonal In.", "Our list of phases has no other structure of this formula, so none was compared."], "caution": "Some of these results are doubtful; see the notes after them.", "values": {"formation_energy_eV_per_atom": -0.206, "energy_above_hull_meV_per_atom": 45, "cohesive_energy_eV_per_atom": 4.06, "band_gap_eV": 0.0, "states_at_fermi_level_per_eV_per_atom": 0.64, "unenhanced_sommerfeld_coefficient_mJ_per_K2_per_mol_of_atoms": 1.51, "density_g_per_cm3": 4.22, "volume_Å3_per_atom": 21.52, "magnetic_order": "ferromagnetic", "kind_of_order_is_decided_in_this_method": false, "net_moment_μB_per_formula_unit": 1.1, "dimensions_of_bonding": 3, "is_polar": false, "nearest_neighbours_Å": {"Sc–Cu": 2.58, "Sc–In": 3.01}, "neighbours": {"Sc1": "2 Cu at 2.70 Å (118° apart), 1 In at 3.12 Å and 9 Sc at 3.13 to 3.39 Å", "Sc2": "1 Cu at 2.58 Å, 8 Sc at 2.97 to 3.28 Å and 1 In at 3.01 Å", "Sc3": "3 Cu (1 at 2.66 and 2 at 2.99 Å), 8 Sc at 3.13 to 3.48 Å and 2 In at 3.50 Å", "Sc4": "1 Cu at 2.62 Å, 9 Sc at 3.12 to 3.48 Å and 2 In at 3.23 Å", "Cu": "7 Sc at 2.58 to 2.99 Å", "In": "12 Sc at 3.01 to 3.50 Å [cuboctahedron]"}, "lowest_mixture_of_other_formulas": [{"formula": "Sc2Cu", "space_group": "Pnma", "share_of_atoms": 0.545, "formation_energy_eV_per_atom": -0.205, "structure_is_by_analogy": true}, {"formula": "Sc3In", "space_group": "P6_3/mmc", "share_of_atoms": 0.364, "formation_energy_eV_per_atom": -0.382, "structure_is_from": "the Materials Project"}, {"formula": "Sc", "share_of_atoms": 0.091}], "energy_above_that_mixture_meV_per_atom": 45}, "structure": {"cell": {"a": 15.656, "b": 4.632, "c": 7.216, "beta": 115.2}, "sites": [["Sc", "4i", 0.1035, 0, 0.477], ["Sc", "4i", 0.1868, 0, 0.9752], ["Sc", "4i", 0.3228, 0, 0.7326], ["Sc", "4i", 0.4519, 0, 0.2529], ["Cu", "4i", 0.3097, 0, 0.3532], ["In", "2a", 0, 0, 0]], "relaxed_in": "r²SCAN", "before_relaxation": {"source": "a calculated one from the Alexandria database", "space_group": "C2/m", "cell": {"a": 15.538, "b": 4.647, "c": 7.309, "beta": 115.37}, "sites": [["Sc", "4i", 0.1052, 0, 0.4756], ["Sc", "4i", 0.1877, 0, 0.9727], ["Sc", "4i", 0.3281, 0, 0.7465], ["Sc", "4i", 0.4489, 0, 0.2568], ["Cu", "4i", 0.3049, 0, 0.3587], ["In", "2a", 0, 0, 0]]}}, "notes_on_the_results": {"notes": ["Started from a learned potential's guess instead, DFT relaxes the crystal into another form, which isn't clearly lower.", "The magnetic order is undecided, since the lowest states are too close to rank with confidence. DFT often gives a metal weak moments that the real one lacks, so this one's may not be real."]}, "run_times": {"relaxation_and_ground_state": ["The learned potential PET-MAD, first guess at the structure, which DFT may not use (11 atoms): 11 s on 4 vCPUs (Intel Xeon).", "r²SCAN single point, 4 runs (11 atoms): from 18 s (200 k-points, light settings) to 27 s (50 k-points, spin-polarised) on 4 vCPUs (AMD EPYC), summing to 90 s.", "r²SCAN single point, 39 runs: from 12 s (11 atoms, 384 k-points) to 2.4 min (44 atoms, 48 k-points, spin-polarised, light settings) on 16 vCPUs (AMD EPYC), summing to 30 min.", "r²SCAN relaxation, 4 runs (11 atoms): from 18 s (160 k-points, spin-polarised, 4 steps) to 68 s (160 k-points, spin-polarised, 8 steps) on 16 vCPUs (AMD EPYC), summing to 2.4 min.", "r²SCAN single point with band energies (11 atoms, 384 k-points, bands at 278 k-points, spin-polarised): 49 s on 16 vCPUs (AMD EPYC).", "Together these used 9.1 vCPU-hours."]}}